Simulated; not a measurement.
{"formula": "Ca2ZrPd9", "space_group": "P4/mmm", "property": "plasma frequency and Fermi velocity", "method": {"name": "r²SCAN", "program": "The DFT code and BoltzTraP2 26.3.1", "known_error": "In our tests on 28 metals, its plasma frequencies missed the measured ones by 13% in the median and were mostly too high, most of all in the magnets Fe and FeSn, at 1.7 and 2.6 times the measured."}, "notes": ["BoltzTraP2 interpolated the bands from 676 irreducible k-points. The sums over the Fermi surface are at 300 K, without spin–orbit coupling. The plasma frequency is Drude's, unscreened. All electrons are taken to have one mean free path λ, which isn't calculated. Correlations that make electrons heavier are left out."], "structure": {"cell": {"a": 4.053, "c": 12.222}, "sites": [["Ca", "2g", 0, 0, 0.3314], ["Zr", "1a", 0, 0, 0], ["Pd", "1c", 0.5, 0.5, 0], ["Pd", "2e", 0, 0.5, 0.5], ["Pd", "2h", 0.5, 0.5, 0.3287], ["Pd", "4i", 0, 0.5, 0.1564]], "relaxed_in": "r²SCAN", "starting_structure": "a calculated one from the Alexandria database"}, "values": {"plasma_frequency_eV": 3.51, "rms_fermi_velocity_1e5_m_per_s": 3.85, "resistivity_times_mean_free_path_1e-16_ohm_m2": 18.9, "lowest_plasma_frequency_eV": 3.39, "highest_plasma_frequency_eV": 3.57, "resistivity_times_mean_free_path_along_best_axis_1e-16_ohm_m2": 18.3, "resistivity_times_mean_free_path_along_worst_axis_1e-16_ohm_m2": 20.3}, "ground_state": {"method": "r²SCAN", "program": "dft", "energy_above_hull_meV_per_atom": 22, "magnetic_order": "none"}, "notes_on_the_results": {"notes": ["The plasma frequency is 3.57 eV in the ab plane and 3.39 along c, with a root mean square of 3.51. On their own k-mesh, these sums have 0.53 states per eV and atom at the Fermi level.", "The resistivity times λ is 18.3 × 10⁻¹⁶ Ω m² in the ab plane and 20.3 along c, with a harmonic mean of 18.9."]}, "run_times": {"this_property": ["r²SCAN single point with band energies (12 atoms, 256 k-points, bands at 50 k-points): 24 s on 4 vCPUs (Intel Xeon).", "r²SCAN single point with band energies, 6 runs (12 atoms, 256 k-points): from 13 s (bands at 112 k-points) to 36 s (bands at 320 k-points) on 16 vCPUs, summing to 2.2 min.", "BoltzTraP2, band interpolation and Boltzmann transport, 4 runs (12 atoms, 9 bands): from 6 s (50 irreducible k-points) to 11 s (676 irreducible k-points) on 4 vCPUs (AMD EPYC), summing to 30 s.", "Together these used 39 vCPU-minutes."]}}